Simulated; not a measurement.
{"formula": "AgB2S4O16", "space_group": "P-1", "property": "band gap and magnetic moments under pressure", "method": {"name": "r²SCAN, from cells of slightly less and more volume with the shape and atoms relaxed, at 0 K", "program": "dft", "known_error": "In our tests of r²SCAN on nine mostly stiff crystals without moments, the gap's dE/d ln V was on average 1.0 eV from the measured one and its dE/dP 7 meV per GPa, though a soft crystal's error per GPa can be many times that, and those tests say nothing of a magnet's slopes."}, "notes": ["The remaining notes are on the crystal's structure and ground state.", "r²SCAN can choose the wrong magnetic order, or give one to a crystal that really has none."], "caution": "Some of these results are doubtful; see the notes after them.", "values": {"gap_slope_with_pressure_meV_per_GPa": 41.5, "gap_slope_with_log_volume_eV": -0.84, "least_direct_gap_slope_with_log_volume_eV": -1.45, "log_moment_slope_with_log_volume": null, "hydrostatic_bulk_modulus_GPa": 20.3}, "structure": {"cell": {"a": 5.533, "b": 7.157, "c": 8.347, "alpha": 74.27, "beta": 69.74, "gamma": 85.89}, "sites": [["Ag", "1a", 0, 0, 0], ["B", "2i", 0.1031, 0.2705, 0.4766], ["S", "2i", 0.0865, 0.4361, 0.7351], ["S", "2i", 0.2686, 0.9943, 0.2981], ["O", "2i", 0.0804, 0.0784, 0.2137], ["O", "2i", 0.0769, 0.7063, 0.1082], ["O", "2i", 0.1152, 0.4334, 0.3237], ["O", "2i", 0.1668, 0.7965, 0.429], ["O", "2i", 0.2174, 0.3328, 0.5888], ["O", "2i", 0.2772, 0.5375, 0.7574], ["O", "2i", 0.2793, 0.1198, 0.4172], ["O", "2i", 0.478, 0.0326, 0.8117]], "relaxed_in": "r²SCAN", "starting_structure": "a guess, made by putting other elements into another crystal's structure, and relaxing or resizing it with learned potentials"}, "ground_state": {"method": "r²SCAN", "program": "dft", "energy_above_hull_meV_per_atom": 0, "band_gap_eV": 0.99, "magnetic_order": "ferromagnetic", "kind_of_order_is_decided_in_this_method": false}, "notes_on_the_results": {"notes": ["With 2% less and more volume (steps of 0.02 in ln V), and the shape and atoms relaxed, in the same magnetic order, the pressure changes by +0.44 and −0.37 GPa, which is a bulk modulus of 20.3 GPa. Each 1% of volume changes a by 0.75%, b by 0.22% and c by 0.28%, and the angles too.", "The r²SCAN gap changes by +17 meV when squeezed and by −16 meV when stretched, so dE/d ln V is −0.84 eV and dE/dP is 41.5 meV per GPa.", "The least direct gap changes by +29 meV when squeezed and by −29 meV when stretched, so its dE/d ln V is −1.45 eV and its dE/dP is 71.6 meV per GPa.", "The moments are too weak for a slope, at 0.048 μB per atom. From the squeezed cell to the stretched one, the integral of the spin density's size is 0.048, 0.048 and 0.048 μB per atom.", "A slope of under 1 eV in the volume is within the method's error, so even its sign is unsure.", "The remaining notes are on the crystal's structure and ground state.", "The magnetic order is undecided, since the lowest states are too close to rank with confidence.", "The gap depends on the order: in r²SCAN and on the same k-points, another state, with opposed spins and no net moment, has a gap that is 0.06 eV wider.", "Without a U, the gap in r²SCAN of a compound with moments on an open d shell can be several times too narrow."]}, "run_times": {"this_property": ["r²SCAN relaxation in a fixed cell, 11 runs (23 atoms, 144 k-points, spin-polarised): from 34 s (1 step) to 91 s (8 steps) on 16 vCPUs (AMD EPYC), summing to 13 min.", "r²SCAN single point with band energies, 3 runs (23 atoms, 144 k-points, spin-polarised): from 31 s (bands at 64 k-points) to 52 s (bands at 76 k-points) on 16 vCPUs (AMD EPYC), summing to 1.9 min.", "Together these used 4.0 vCPU-hours."]}}